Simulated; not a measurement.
{"formula": "La2Ag2Al3", "space_group": "C2/m", "property": "Bader charges", "method": {"name": "r²SCAN, with Bader's analysis of the density", "program": "our DFT code", "known_error": "In our tests on over 100 crystals, our DFT code's and VASP's mean charges of an element differed by 0.01 e in the median, and by about 0.3 e at most, in perchlorates, where our DFT code's match a calculation with all the electrons."}, "notes": ["Sites are numbered by element in the order of the structure's list, and are given only where an element's atoms differ by 0.05 e or more.", "A Bader charge is not an oxidation state: in a salt it's usually smaller, and in an alloy it also counts how the atoms share the space.", "Our own script averages the atoms' charges, and gives any maximum of the density on a bond between two like atoms of a non-metal or metalloid to those atoms.", "Electrons between the atoms, as in an electride, count as an atom's unless the density has a maximum there."], "values": {"mean_charges_e": {"La": 1.29, "Ag": -1.26, "Al": -0.02}, "charges_of_unlike_sites_e": {"Al1": -0.35, "Al2": 0.15}, "mean_basin_volumes_Å3": {"La": 24.0, "Ag": 26.2, "Al": 19.4}}, "structure": {"cell": {"a": 10.99, "b": 4.611, "c": 6.865, "beta": 114.16}, "sites": [["La", "4i", 0.3448, 0, 0.2179], ["Ag", "4i", 0.3545, 0, 0.7372], ["Al", "2a", 0, 0, 0], ["Al", "4i", 0.0941, 0, 0.4241]], "relaxed_in": "r²SCAN", "starting_structure": "a calculated one from the Alexandria database"}, "ground_state": {"method": "r²SCAN", "program": "our DFT code", "energy_above_hull_meV_per_atom": 61, "magnetic_order": "none"}, "run_times": {"this_property": ["Our DFT code, r²SCAN single point with Bader charges (7 atoms, 525 k-points): 31 s on 4 vCPUs (Intel Xeon)."]}}